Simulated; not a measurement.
{"material": "V3PN", "space_group": "Cmcm (63)", "method": "Plane-wave PAW DFT in our DFT code, on a perfect, fully ordered crystal, which may really be disordered, or stable only at another pressure or temperature. The main method, r²SCAN, relaxed it at 0 K within its space group, and searched its primitive cell for a lower electronic or magnetic state. Its Fermi surface is in r²SCAN, PBEsol, LAK (the meta-GGA of Lebeda, Aschebrock and Kümmel) and HSE06, all from that structure and any moments, with no further search. Spin–orbit coupling is left out unless it's named. The interpolated bands were cut into sheets at a row of energies, for a thermal mean at 295 K, and Chambers's formula was summed over the electrons' semiclassical orbits on them, without magnetic breakdown. Except in any section on phonons, the scattering isn't calculated. Every state is assumed to have either the same mean free path λ or the same relaxation time, whose size then cancels from the weak-field Hall coefficient. In PBEsol the sheets are the program's coarser ones, since the run with the usual ones failed. The Hall tensors for assumed scattering in PBEsol, at 295 K, and any bands' parts of them, come instead from further runs, in which our own code summed the weak-field limit of Chambers's formula over the sheets' triangles, with no orbits. Those sheets were cut at the usual accuracy, though in PBEsol without the program's optional refinement.", "definitions": "The Hall tensor R is that of E = (R B) × J, and is negative for electrons. Its mean is a third of its trace. The Hall density is 1/|eR|, from that mean, and counts the carriers only for a single round pocket. ρλ is the resistivity times an equal path, and its mean is that of the mean conductivity. The Hall mobility is the size of the mean R over the mean resistivity, so in an anisotropic metal it mixes directions. It's left out where the anisotropy is extreme, or puts it above the mobility for every choice of axes. The ballistic conductance is per area of the named plane. x lies along a, y in the plane of a and b, and z at right angles to both.", "tests": "Our tests, as shares of a Hall tensor's largest component (or of 0.5e-10 m³/C, if that is more), for assumed scattering: in the main method, finer meshes and sheets moved about 4,000 metals' tensors at 0 K by a median 0.3%, about one in 100 by over 10%, and the worst by 56%. Our own sum over the triangles stands in for the orbits where the usual sheets failed, where ρλ differs over tenfold between directions, or where the tensors at 0 and 295 K lie very far apart. In PBEsol, VASP with BoltzTraP2 repeated 131 cells of up to 8 atoms within a median 2.5% for equal paths and 5% for equal times, though a tenth were over about 20% off, and the worst 73%. The finer settings moved the mean transverse magnetoresistance at 100 T nm by a median 0.3% of itself and up to 20%, where it's over 0.001%. HSE06's k-mesh is twice as coarse as the others', and neither it nor the phonons' meshes were tested.", "lab_check": "Our Hall coefficients missed their lab check, which was fixed beforehand for equal paths. In 15 nonmagnetic compounds at room temperature, two of them silicides and none an aluminide, the main method's differed from the measured ones by a median 59%, with one sign wrong, and 5 of 14 elements' signs were wrong too. For equal times the compounds' differed by 57%, with no sign wrong. With the phonons' own scattering they differed by 39%, with no sign wrong, in the 14 that gave a value. Most of the measurements are of films or were read off figures, and three doubtful ones were left out. Other studies of three of our worst misses, which we looked for only afterwards, differ from those used by up to tenfold and lie nearer to ours, so these figures may overstate our errors up to twofold.", "doubts": ["Some of these results are doubtful; see the notes after them."], "with_the_phonons'_scattering": "Its phonons weren't calculated, so its stability is unchecked too.", "Hall_coefficient_at_295_K_for_assumed_scattering_1e-10_m3_C": {"r²SCAN": {"equal_mean_free_paths": {"field along a": -0.276, "field along b": -1.75, "field along c": -2.92, "mean": -1.65}, "equal_relaxation_times": {"field along a": -1.53, "field along b": -3.04, "field along c": -4.32, "mean": -2.96}}, "PBEsol": {"equal_mean_free_paths": {"field along a": -0.381, "field along b": -1.04, "field along c": -2.55, "mean": -1.32}, "equal_relaxation_times": {"field along a": -0.751, "field along b": -2.04, "field along c": -3.74, "mean": -2.17}}, "LAK": {"equal_mean_free_paths": {"field along a": -0.413, "field along b": -2.18, "field along c": -3.1, "mean": -1.9}, "equal_relaxation_times": {"field along a": -1.96, "field along b": -3.46, "field along c": -4.52, "mean": -3.31}}, "HSE06": {"equal_mean_free_paths": {"field along a": -1.88, "field along b": -4.03, "field along c": -4.49, "mean": -3.46}, "equal_relaxation_times": {"field along a": -2.5, "field along b": -4.45, "field along c": -5.47, "mean": -4.14}}}, "its_mean_for_equal_paths": {"sign": "All 4 methods with a value have it negative, though they share that assumption.", "range_across_methods_1e-10_m3_C": 2.14, "as_percent_of_their_mean_size": 100.0}, "from_that_mean": {"r²SCAN": {"sign": "as of electrons", "Hall_density_1e22_per_cm3": 3.78, "Hall_density_per_atom": 0.415, "Hall_mobility_for_each_nm_of_path_cm2_V_s": 1.43}, "PBEsol": {"sign": "as of electrons", "Hall_density_1e22_per_cm3": 4.71, "Hall_density_per_atom": 0.517, "Hall_mobility_for_each_nm_of_path_cm2_V_s": 1.26}, "LAK": {"sign": "as of electrons", "Hall_density_1e22_per_cm3": 3.29, "Hall_density_per_atom": 0.361, "Hall_mobility_for_each_nm_of_path_cm2_V_s": 1.58}, "HSE06": {"sign": "as of electrons", "Hall_density_1e22_per_cm3": 1.8, "Hall_density_per_atom": 0.198, "Hall_mobility_for_each_nm_of_path_cm2_V_s": 2.45}}, "by_band_in_r²SCAN_for_equal_paths": {"about": "The bands near the Fermi level, upwards in energy, but for those with next to no part. Two that a screw axis sticks together on a face of the zone count as one.", "bands": [{"percent_of_the_conductivity": 8.2, "part_of_the_mean_Hall_coefficient_1e-10_m3_C": 0.931}, {"percent_of_the_conductivity": 59.9, "part_of_the_mean_Hall_coefficient_1e-10_m3_C": -0.424}, {"percent_of_the_conductivity": 31.9, "part_of_the_mean_Hall_coefficient_1e-10_m3_C": -2.13}, {"percent_of_the_conductivity": 0.1, "part_of_the_mean_Hall_coefficient_1e-10_m3_C": -0.022}]}, "magnetoresistance": {"about": "The rise of the resistivity in a field, in % and to no finer than 0.001, for equal paths. It depends only on the field times the path. A mean is over fields and currents along x, y and z. These values have no lab check.", "transverse_mean": {"r²SCAN": {"100 T nm": 1.7, "1000 T nm": 44.0}, "PBEsol": {"100 T nm": 2.0, "1000 T nm": 46.0}, "LAK": {"100 T nm": 1.6, "1000 T nm": 42.0}, "HSE06": {"100 T nm": 0.98, "1000 T nm": 32.0}}, "longitudinal_mean": {"r²SCAN": {"100 T nm": 0.55, "1000 T nm": 13.0}, "PBEsol": {"100 T nm": 0.7, "1000 T nm": 15.0}, "LAK": {"100 T nm": 0.5, "1000 T nm": 12.0}, "HSE06": {"100 T nm": 0.31, "1000 T nm": 8.0}}, "in_r²SCAN_at_100_T_nm": {"field along x": {"current along x": 0.31, "current along y": 2.5, "current along z": 1.5}, "field along y": {"current along x": 1.1, "current along y": 0.98, "current along z": 2.1}, "field along z": {"current along x": 0.9, "current along y": 2.1, "current along z": 0.35}}}, "Fermi_surface": {"r²SCAN": {"rho_lambda_1e-16_ohm_m2": {"along a": 9.87, "along b": 17.4, "along c": 9.84, "mean": 11.5}, "mean_speed_1e5_m_s": 3.14, "ballistic_conductance_1e15_S_m2": {"(001)": 0.704, "(100)": 0.717, "(010)": 0.511, "(110)": 0.695, "(101)": 0.724, "(011)": 0.645, "(111)": 0.706}}, "PBEsol": {"rho_lambda_1e-16_ohm_m2": {"along a": 9.19, "along b": 16.9, "along c": 8.51, "mean": 10.5}, "mean_speed_1e5_m_s": 2.88, "ballistic_conductance_1e15_S_m2": {"(001)": 0.788, "(100)": 0.759, "(010)": 0.531, "(110)": 0.739, "(101)": 0.785, "(011)": 0.716, "(111)": 0.767}}, "LAK": {"rho_lambda_1e-16_ohm_m2": {"along a": 10.0, "along b": 18.2, "along c": 10.6, "mean": 12.0}, "mean_speed_1e5_m_s": 3.24, "ballistic_conductance_1e15_S_m2": {"(001)": 0.665, "(100)": 0.704, "(010)": 0.491, "(110)": 0.681, "(101)": 0.702, "(011)": 0.611, "(111)": 0.684}}, "HSE06": {"rho_lambda_1e-16_ohm_m2": {"along a": 10.8, "along b": 20.1, "along c": 14.4, "mean": 14.1}, "mean_speed_1e5_m_s": 4.27, "ballistic_conductance_1e15_S_m2": {"(001)": 0.52, "(100)": 0.644, "(010)": 0.429, "(110)": 0.622, "(101)": 0.62, "(011)": 0.499, "(111)": 0.604}}}, "at_0_K": {"Hall_coefficient_1e-10_m3_C": {"r²SCAN": {"equal_mean_free_paths": {"field along a": 0.325, "field along b": -1.94, "field along c": -2.28, "mean": -1.3}, "equal_relaxation_times": {"field along a": -1.49, "field along b": -3.28, "field along c": -4.06, "mean": -2.94}}}, "largest_change_of_a_component_with_finer_meshes_and_sheets_in_r²SCAN": {"equal_mean_free_paths": {"1e-10_m3_C": 0.004, "percent_of_the_largest_component": 0.2}, "equal_relaxation_times": {"1e-10_m3_C": 0.008, "percent_of_the_largest_component": 0.2}}}, "copper_calculated_likewise": {"Hall_coefficient_at_295_K_1e-10_m3_C": {"with_the_phonons'_scattering": {"r²SCAN": -0.399, "PBEsol": -0.389, "RPBE": -0.477}, "equal_mean_free_paths": {"r²SCAN": -0.357, "PBEsol": -0.358, "LAK": -0.35, "HSE06": -0.375}, "equal_relaxation_times": {"r²SCAN": -0.452, "PBEsol": -0.453, "LAK": -0.444, "HSE06": -0.472}}, "transverse_magnetoresistance_at_100_T_nm_percent": {"r²SCAN": 0.027, "PBEsol": 0.027, "LAK": 0.027, "HSE06": 0.028}}, "structure_in_r²SCAN": {"conventional_cell": {"lengths_A": [3.0991, 9.656, 7.3368], "angles_deg": [90.0, 90.0, 90.0]}, "primitive_vectors_A": [[1.5495, -4.828, 0.0], [1.5495, 4.828, 0.0], [0.0, 0.0, 7.3368]], "fractional_sites": [["V", 0.9342, 0.0658, 0.25], ["V", 0.0658, 0.9342, 0.75], ["V", 0.6346, 0.3654, 0.0511], ["V", 0.3654, 0.6346, 0.5511], ["V", 0.6346, 0.3654, 0.4489], ["V", 0.3654, 0.6346, 0.9489], ["P", 0.2524, 0.7476, 0.25], ["P", 0.7476, 0.2524, 0.75], ["N", 0.0, 0.0, 0.0], ["N", 0.0, 0.0, 0.5]]}, "notes_on_the_results": {"doubts": ["In HSE06 the program warned of a possible lower state, with a gap or unpaired spins, though true metals can get that warning too. None was searched for."]}, "run_times": ["relaxation of the crystal in our DFT code, with no result as it ran out of memory: 368 s on 32 vCPUs (Intel Xeon).", "r²SCAN relaxation of the crystal, with a search for lower electronic states, in our DFT code (10 atoms): 43 s on one H100.", "r²SCAN Fermi sheets at 295 K, with their orbits in a magnetic field, in our DFT code (10 atoms): 248 s on 16 vCPUs (AMD EPYC 9R45).", "r²SCAN Fermi sheets at 0 K, with their orbits in a magnetic field, in our DFT code, 2 runs (10 atoms): 68 to 115 s each on 16 vCPUs (AMD EPYC, Intel Xeon).", "PBEsol Fermi sheets at 295 K, with their orbits in a magnetic field, in our DFT code, in which at least one calculation stopped for want of memory: 146 s on 16 vCPUs (AMD EPYC 9755).", "PBEsol Fermi sheets at 295 K, with their orbits in a magnetic field, in our DFT code (10 atoms): 156 s on 16 vCPUs (Intel Xeon).", "LAK Fermi sheets at 295 K, with their orbits in a magnetic field, in our DFT code (10 atoms): 486 s on 16 vCPUs (Intel Xeon).", "HSE06 Fermi sheets at 295 K, with their orbits in a magnetic field, in our DFT code (10 atoms): 587 s on 16 vCPUs (Intel Xeon).", "PBEsol Fermi sheets at 295 K, for the sum over their triangles, in our DFT code (10 atoms): 41 s on 16 vCPUs (AMD EPYC)."]}